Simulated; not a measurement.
{"step": "Ga–H + H in a bond of the channel → bare Ga + H₂, in a cell of charge +1", "site": "a dangling bond on Ga, backed by two As and one O", "place": "0.5 Å into the In₀.₅Ga₀.₅As from interface 1, the upper cation-terminated (001) face of In₀.₅Ga₀.₅As under Al₂O₃", "stack": "Al₂O₃ on cation-terminated In₀.₅Ga₀.₅As(001)", "series": ["H that takes the H off one passivated site (at H114, a dangling bond on Ga, backed by two As and one O) in a stack of Al₂O₃ on cation-terminated In₀.₅Ga₀.₅As(001), by that H", "the step X–H + H in a bond of the channel → bare X + H₂, in a cell of charge +1 (X is the site's own atom), at the dangling bonds in a stack of Al₂O₃ on cation-terminated In₀.₅Ga₀.₅As(001)"], "model": "The clean cell has 262 atoms and is 11.8 × 11.7 Å in the plane. It repeats 19 Å of In₀.₅Ga₀.₅As and 13 Å of amorphous Al₂O₃, with no vacuum. The cell is a periodic stack of 19 Å of In₀.₅Ga₀.₅As(001), at its own r²SCAN lattice in the plane, and 13 Å of amorphous Al₂O₃, of about 3.2 g/cm³. The alloy is ordered, with In and Ga in alternate planes that are normal to the interface. The channel's two faces have 19 In–O, 14 Ga–O and 2 Ga–H bonds. The film has just enough oxygen to close every shell. The learned potentials NEP89 and PET-MAD melted the film and cooled it over about 140 ps, with restraints that kept the faces' chosen bonds, the layers and a small dipole, and kept it from crystallising. It was chosen from several such quenches for a clean gap and a weak field in the channel, in r²SCAN. r²SCAN made and undid 12 defects in it, to let it settle, and relaxed its atoms and its period. A real interface has many local structures, and this is only one model. The disorder of so small a cell leaves a built-in field of about 0.5 V/nm in the film, in HSE06, which shifts its levels with depth.", "method": "Plane-wave PAW DFT in our DFT code, with waves that fade out about a cutoff of 510 eV and end at 561, the one k-point (¼, ¼, ¼) and 0.01 eV of Gaussian smearing. A model of springs sketched routes for this step, with its possible partners and the sides from which they meet. A learned potential followed those, and proposed 3 routes. The meta-GGA r²SCAN took a single point at each one's top, and relaxed the ends of each, with all atoms free in a fixed lattice. It ran a climbing-image nudged elastic band of five inner images on 1 of them. The screened hybrid HSE06 then relaxed that route's ends and band again. The values in the double range-separated hybrid HISS are single points on HSE06's structures. A charge's periodic images are removed by this study's own solution of Komsa and Pasquarello's model for layered dielectrics. A band edge is the bulk's in the same functional, lined up by the potential in its layer. Every functional's start, top and end were solved with a search for lower electronic states. This is one step at one site of one model, and another mechanism can be lower. The energies have no vibrations, tunnelling or temperature.", "known_errors": "Against 10 measured activation energies of H₂'s reaction with dangling bonds and of the H's loss, with zero-point terms, HSE06 was 0.35 eV off on average (16% of their size). That missed our marks, but beat predicting no change between like cases. The others' mean misses were: HISS 0.36 eV (17%), r²SCAN 0.39 eV (18%). At the Si and Ge of a channel, its barriers counted from H₂ in the gas were on average 0.33 eV too low (21%), and its energies to free an H atom 0.48 eV too high (18%). Some of the measured barriers count from H₂ dissolved in the oxide, which could move that first error by 0.1 eV (6%) either way. Those are all in Si, SiGe, SiC or SiO₂, and no other material's, passivant's or step's energy was checked. This stack's HSE06 barrier for holes from In₀.₅Ga₀.₅As into amorphous Al₂O₃, as a mean over its interfaces, is 0.50 eV (19%) under one laboratory's measurement. This stack's HSE06 barrier for electrons from the valence edge of In₀.₅Ga₀.₅As into amorphous Al₂O₃, as a mean over its interfaces, is 0.08 eV (2%) under the median of 2 laboratories' measurements. In 162 cases drawn at random, a wider search from another seed found a top over 0.1 eV lower in r²SCAN for 11, by up to 1.05 eV (65% of its barrier). In 124 cases, VASP's r²SCAN barrier on the same structures differed by 0.01 eV on average (0.9%). A site alone was relaxed once from the clean stack's structure, with no search for lower forms. ", "notes": ["In HSE06 and r²SCAN H264 starts on As93 alone, and not midway in a bond.", "In r²SCAN another route's start, with the reactants placed otherwise, lies 0.69 eV under this one's, so the barrier from there is that much higher.", "In r²SCAN another route's end, with the products placed otherwise, lies 0.24 eV under this one's, so the barrier from there is that much higher."], "conventions": "The reaction energy is the end's less the start's. Each is this route's own local minimum, with the reactants or the products side by side, and their lowest form can lie well under it. Atoms keep their numbers in the clean stack, but for added ones and the site's own H, which follow those, and z runs across the layers. Each near atom is given in one periodic image, so a bond may cross the cell's edge. An IAO charge is an atom's charge in our DFT code's intrinsic atomic orbitals. This thin cell's gap is wider than the bulk's, so it can hold a carrier on atoms that it would leave in a thick layer.", "bonds_in_HSE06": {"broken": ["As93–H264", "Ga102–H263"], "formed": ["As93–Ga102", "H263–H264"]}, "barrier_eV": {"HSE06": 0.8, "HISS": 0.98, "r²SCAN": 0.75}, "reverse_barrier_eV": {"HSE06": 1.09, "HISS": 1.14, "r²SCAN": 1.06}, "reaction_energy_eV": {"HSE06": -0.29, "HISS": -0.16, "r²SCAN": -0.31}, "eV over the neutral dangling bond alone, H₂ in the gas and a hole at the valence edge of In₀.₅Ga₀.₅As": {"start": {"HSE06": -0.49, "HISS": -0.82, "r²SCAN": -0.24}, "top": {"HSE06": 0.31, "HISS": 0.16, "r²SCAN": 0.5}, "end": {"HSE06": -0.78, "HISS": -0.98, "r²SCAN": -0.56}}, "agreement_of_the_functionals": {"spread_of_the_barrier": "0.23 eV, or 29% of HSE06's barrier", "all_give_the_reaction_energy_one_sign": true}, "paths": {"HSE06": {"distance_along_it_angstrom": [0.0, 0.62, 1.37, 2.15, 2.74, 3.3, 3.48], "uncorrected_energy_eV": [0.0, 0.11, 0.79, 0.09, -0.22, -0.29, -0.29], "lengths_angstrom": {"As93–Ga102": [3.69, 3.48, 3.15, 2.67, 2.52, 2.5, 2.49], "As93–H264": [1.51, 1.52, 1.93, 2.43, 2.82, 3.11, 3.16], "Ga102–H263": [1.55, 1.56, 1.73, 2.1, 2.32, 2.49, 2.59], "In103–H264": [3.26, 3.14, 3.36, 3.55, 3.74, 3.97, 3.99], "H263–H264": [2.18, 1.81, 0.97, 0.77, 0.76, 0.75, 0.75]}}, "r²SCAN": {"distance_along_it_angstrom": [0.0, 0.49, 1.01, 1.49, 2.26, 3.07, 3.64], "uncorrected_energy_eV": [0.0, 0.05, 0.34, 0.74, 0.09, -0.28, -0.31], "lengths_angstrom": {"As93–Ga102": [3.69, 3.58, 3.32, 3.16, 2.7, 2.5, 2.49], "As93–H264": [1.51, 1.52, 1.58, 1.95, 2.43, 2.96, 3.2], "Ga102–H263": [1.54, 1.54, 1.57, 1.73, 2.13, 2.41, 2.68], "In103–H264": [3.28, 3.18, 3.18, 3.39, 3.56, 3.86, 3.96], "H263–H264": [2.21, 1.98, 1.48, 0.96, 0.77, 0.75, 0.75]}}}, "hydrogen's_vibrations_in_r²SCAN": {"moving_atoms_with_all_others_held": ["H263", "H264"], "harmonic_modes_per_cm": {"start": [450, 482, 521, 601, 1967, 2125], "top": ["653i", 410, 944, 982, 1295, 1761], "end": [116, 205, 332, 397, 468, 4269]}, "zero_point_energy_to_add_eV": {"barrier": {"H": -0.047, "D": -0.033}, "reverse_barrier": {"H": -0.024, "D": -0.017}, "reaction_energy": {"H": -0.022, "D": -0.016}}}, "rates": {"about": "Estimates as (kT/h) exp(−barrier/kT), with any zero-point term above, and with no entropy or tunnelling. They are for atoms that already lie as at that end, so the supply of a reactant isn't in them. A barrier under 0.15 eV has none, nor has a path with no top between its ends, or an end that is held or that lies over a dip. The isotope ratio is from the harmonic partition functions of the modes above. An error of 0.1 eV is a factor of 18 at 125 °C, and of 6 at 400 °C.", "forward at 125 °C": {"log10_per_second": {"HSE06": 3.4, "HISS": 1.1, "r²SCAN": 4.0}, "spread_in_decades": 2.9, "rate_over_that_with_D_for_every_moving_H": 1.9}, "forward at 400 °C": {"log10_per_second": {"HSE06": 7.5, "HISS": 6.2, "r²SCAN": 7.9}, "spread_in_decades": 1.7, "rate_over_that_with_D_for_every_moving_H": 1.7}, "reverse at 125 °C": {"log10_per_second": {"HSE06": -0.6, "HISS": -1.2, "r²SCAN": -0.2}, "spread_in_decades": 1.0, "rate_over_that_with_D_for_every_moving_H": 2.6}, "reverse at 400 °C": {"log10_per_second": {"HSE06": 5.2, "HISS": 4.8, "r²SCAN": 5.4}, "spread_in_decades": 0.6, "rate_over_that_with_D_for_every_moving_H": 2.2}}, "electrons_in_HSE06": {"gap of In₀.₅Ga₀.₅As, eV": 0.52, "start": {"iao_charges": {"H263": -0.1, "H264": -0.01, "Ga102": 0.59, "As93": -0.06, "In103": 0.82}}, "top": {"iao_charges": {"H263": -0.04, "H264": 0.11, "Ga102": 0.65, "As93": -0.28, "In103": 0.8}, "localised orbitals over the valence edge of In₀.₅Ga₀.₅As": [{"eV": 1.54, "spin": "both", "filling": 0.0, "largest_shares": {"Ga102": 0.1, "As94": 0.05, "In103": 0.03, "H264": 0.03}}]}, "end": {"iao_charges": {"H263": 0.04, "H264": 0.03, "Ga102": 0.6, "As93": -0.21, "In103": 0.81}, "localised orbitals over the valence edge of In₀.₅Ga₀.₅As": [{"eV": 1.25, "spin": "both", "filling": 0.0, "largest_shares": {"Ga102": 0.09, "As93": 0.06, "As94": 0.05, "In103": 0.05}}]}}, "ends_in_HSE06": {"start": [{"atom": "H263", "bonds_angstrom": {"Ga102": 1.547}}, {"atom": "H264", "bonds_angstrom": {"As93": 1.512}}, {"atom": "Ga102", "bonds_angstrom": {"H263": 1.547, "O108": 1.828, "As94": 2.366}, "bond_angles_degrees": [114.2, 120.3, 124.5]}, {"atom": "As93", "bonds_angstrom": {"H264": 1.512, "Ga88": 2.492, "In103": 2.597, "In85": 2.677}, "bond_angles_degrees": [99.9, 101.5, 105.7, 109.3, 118.4, 119.1]}, {"atom": "In103", "bonds_angstrom": {"O106": 2.037, "O115": 2.093, "As92": 2.584, "As93": 2.597}, "bond_angles_degrees": [94.1, 102.0, 103.6, 112.6, 115.6, 129.1]}], "end": [{"atom": "H263", "bonds_angstrom": {"H264": 0.753}}, {"atom": "H264", "bonds_angstrom": {"H263": 0.753}}, {"atom": "Ga102", "bonds_angstrom": {"O108": 1.834, "As94": 2.409, "As93": 2.494}, "bond_angles_degrees": [113.3, 115.8, 127.4]}, {"atom": "As93", "bonds_angstrom": {"Ga102": 2.494, "Ga88": 2.57, "In103": 2.621, "In85": 2.672}, "bond_angles_degrees": [95.1, 97.4, 109.6, 112.3, 119.7, 123.0]}, {"atom": "In103", "bonds_angstrom": {"O106": 2.051, "O115": 2.091, "As92": 2.613, "As93": 2.621}, "bond_angles_degrees": [93.6, 99.6, 107.8, 111.3, 119.7, 124.3]}]}, "near_atoms_in_HSE06_angstrom": {"start": {"H264": [-0.38, 0.08, -0.85], "H263": [0.72, -0.46, 0.95], "Ga102": [0.41, -1.78, 0.2], "As93": [-1.33, 0.79, -1.79], "O108": [-0.86, -2.81, 1.01], "In103": [-2.5, 2.46, -0.16], "O182": [-0.16, -1.07, 3.51], "Ga88": [0.29, 2.16, -3.09], "As94": [1.7, -2.65, -1.58], "O115": [-2.68, 1.69, 1.78], "Al241": [-0.74, -2.71, 2.84], "In85": [-2.85, -1.01, -3.07], "In99": [3.61, 2.06, 0.32], "O111": [3.82, 0.48, 1.76], "O231": [2.71, -1.64, 2.81], "O106": [-1.37, 4.05, 0.41], "Al147": [1.56, -0.86, 3.96], "Al248": [-4.16, 0.68, 1.8], "In101": [-2.68, -3.81, 0.3], "O155": [2.23, 0.76, 4.24], "Al145": [4.26, -1.19, 2.09], "O256": [0.84, -3.67, 3.16], "Al170": [-2.53, 2.56, 3.37], "Ga104": [0.01, 4.98, -0.49], "Al202": [3.56, 1.37, 3.25], "In97": [3.6, -3.7, 0.04], "Al177": [-1.5, 5.17, 1.79], "As92": [-4.31, 3.5, -1.68], "O137": [-5.36, 1.87, 1.51]}, "top, those over 0.1 Å from the start": {"H264": [0.0, 0.0, 0.0], "H263": [0.56, -0.38, 0.7], "Ga102": [0.26, -1.91, -0.05], "As93": [-1.08, 0.55, -1.5], "In103": [-2.38, 2.36, -0.2], "Ga88": [0.27, 2.03, -2.99], "As94": [1.8, -2.69, -1.63], "In85": [-2.75, -0.93, -2.97]}, "end, those over 0.1 Å from the start": {"H264": [0.83, 0.31, 0.98], "H263": [1.44, -0.11, 1.11], "Ga102": [-0.15, -1.54, -0.36], "As93": [-1.16, 0.45, -1.48], "O108": [-0.93, -2.63, 0.89], "In103": [-2.4, 2.35, -0.17], "Ga88": [0.31, 1.96, -2.95], "Al241": [-0.72, -2.66, 2.74]}}, "run_times": ["r²SCAN relaxation in our DFT code (262 atoms): 176 s on 16 vCPUs (AMD EPYC).", "r²SCAN single point with a search for lower states in our DFT code, 5 runs (261 to 263 atoms): 114 to 346 s each on 32 vCPUs (AMD EPYC, Intel Xeon).", "sketches of the reaction's routes from a model of springs, 2 runs: 4 s each on 2 vCPUs (AMD EPYC).", "searches for saddles and their ends with a learned potential, and not DFT, 2 runs (263 atoms): 64 to 66 s each on one shared H100.", "r²SCAN single point in our DFT code, 9 runs (263 atoms): 66 to 211 s each on 16 vCPUs (AMD EPYC, Intel Xeon).", "r²SCAN relaxation of a reaction's end in our DFT code, 19 runs (261 to 263 atoms): 153 to 492 s each on 16 vCPUs (AMD EPYC, Intel Xeon).", "r²SCAN elastic band in our DFT code, 5 runs (263 atoms): 812 to 2,195 s each on 32 vCPUs (Intel Xeon).", "HSE06 relaxation in our DFT code (262 atoms): 330 s on 32 vCPUs (AMD EPYC).", "HSE06 single point with a search for lower states in our DFT code, 5 runs (261 to 263 atoms): 51 to 96 s each on one H200.", "HSE06 relaxation of a reaction's end in our DFT code, 3 runs (261 to 263 atoms): 17 to 32 s each on one H200.", "HSE06 elastic band in our DFT code (263 atoms): 129 s on one H200.", "HISS single point with a search for lower states in our DFT code, 4 runs (261 to 263 atoms): 66 to 82 s each on one H200.", "HISS single point with a search for lower states in our DFT code (262 atoms): 74 s on one H100.", "r²SCAN displacements of hydrogen in our DFT code, 3 runs (263 atoms): 587 to 831 s each on 16 vCPUs (Intel Xeon).", "search of the reaction's routes with the learned potential PET-MAD (263 atoms): 1,487 s on 16 vCPUs (AMD EPYC)."]}